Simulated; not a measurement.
{"formula": "TbS2", "space_group": "P2_1/c", "property": "band gap under pressure", "method": {"name": "r²SCAN, from cells of slightly less and more volume with the shape and atoms relaxed, at 0 K", "program": "our DFT code", "known_error": "In our tests of r²SCAN on nine mostly stiff crystals without moments, the gap's dE/d ln V was on average 1.0 eV from the measured one and its dE/dP 7 meV per GPa, though a soft crystal's error per GPa can be many times that; none of those tests used our PAW files with 4f in the core."}, "notes": ["With 4f held in the core, the band edges are those of the other electrons, and the real crystal may have a 4f level between them.", "The remaining notes are on the crystal's structure and ground state.", "Tb is calculated as trivalent, with its 4f electrons held in the core, so their moment and levels are left out. Its PAW file is pslibrary's, regenerated with an added f projector that was set by agreement with VASP."], "values": {"gap_slope_with_pressure_meV_per_GPa": -52.9, "gap_slope_with_log_volume_eV": 4.58, "least_direct_gap_slope_with_log_volume_eV": 3.62, "hydrostatic_bulk_modulus_GPa": 86.5}, "structure": {"cell": {"a": 7.911, "b": 3.918, "c": 7.863, "beta": 90.13}, "sites": [["Tb", "4e", 0.2249, 0.2116, 0.3709], ["S", "4e", 0.1315, 0.7385, 0.1256], ["S", "4e", 0.4967, 0.6604, 0.3897]], "relaxed_in": "r²SCAN", "starting_structure": "a calculated one from the Materials Project"}, "ground_state": {"method": "r²SCAN", "program": "our DFT code", "energy_above_hull_meV_per_atom": 0, "band_gap_eV": 0.63, "magnetic_order_without_4f_moments": "none"}, "notes_on_the_results": {"notes": ["With 2% less and more volume (steps of 0.02 in ln V), and the shape and atoms relaxed, the pressure changes by +1.82 and −1.64 GPa, which is a bulk modulus of 86.5 GPa. Each 1% of volume changes a by 0.25%, b by 0.35% and c by 0.39%, and the angles too.", "The r²SCAN gap changes by −94 meV when squeezed and by +89 meV when stretched, so dE/d ln V is 4.58 eV and dE/dP is −52.9 meV per GPa.", "The least direct gap changes by −73 meV when squeezed and by +72 meV when stretched, so its dE/d ln V is 3.62 eV and its dE/dP is −41.8 meV per GPa.", "The remaining notes are on the crystal's structure and ground state.", "At its size, the gap in r²SCAN is typically 20 to 40% too narrow, by our tests, and can be under half the real one."]}, "run_times": {"this_property": ["Our DFT code, r²SCAN relaxation in a fixed cell, 7 runs (12 atoms, 168 k-points): from 16 s (3 steps) to 24 s (4 steps) on 16 vCPUs (AMD EPYC), summing to 2.3 min.", "Our DFT code, r²SCAN single point with band energies (12 atoms, 90 k-points, bands at 46 k-points): 14 s on 4 vCPUs (AMD EPYC).", "Our DFT code, r²SCAN single point with band energies, 2 runs (12 atoms, 90 k-points, bands at 46 k-points): 8 s each on 16 vCPUs (AMD EPYC).", "Together these used 43 vCPU-minutes."]}}